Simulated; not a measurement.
{"formula": "KAsP2S6", "space_group": "P2_1", "property": "refractive index and optical absorption", "method": {"name": "r²SCAN+rVV10 by independent particles, moved to HSE06's gap, without excitons, local fields, phonons or spin–orbit coupling", "program": "dft", "known_error": "In our tests on 54 crystals with direct gaps over 1.2 eV, it missed the refractive index measured below the gap by 3% on average, while Abbe numbers were about a quarter too high, and absorption near the edge was often only half the measured."}, "notes": ["The onsets share the error of HSE06's gap. In our tests on 150 semiconductors to which it gave 1 to 4 eV, HSE06 missed the measured gap by 0.3 eV on average, and was up to about 1 eV too narrow in ionic ones.", "Coordinates of k are in the reciprocal axes of the conventional cell.", "The remaining notes are on the crystal's structure and ground state.", "The gap in r²SCAN+rVV10 is typically 20 to 30% too narrow, by our tests."], "structure": {"cell": {"a": 6.462, "b": 7.776, "c": 9.672, "beta": 92.86}, "sites": [["K", "2a", 0.1819, 0, 0.0127], ["As", "2a", 0.3536, 0.3284, 0.4839], ["P", "2a", 0.1849, 0.705, 0.3288], ["P", "2a", 0.2993, 0.494, 0.1953], ["S", "2a", 0.0816, 0.2898, 0.7536], ["S", "2a", 0.0945, 0.3068, 0.2226], ["S", "2a", 0.1702, 0.5827, 0.521], ["S", "2a", 0.3418, 0.5872, 0.0101], ["S", "2a", 0.396, 0.9067, 0.3382], ["S", "2a", 0.4344, 0.9336, 0.6834]], "relaxed_in": "r²SCAN+rVV10", "starting_structure": "a guess, made by putting other elements into another crystal's structure, and relaxing or resizing it with learned potentials"}, "values": {"refractive_index_at_long_wavelengths": 2.38, "electronic_permittivity": 5.66, "refractive_index_at_589_nm": 2.53, "refractive_index_at_589_nm_by_polarisation": {"along b": 2.42, "at 37° from a": 2.46, "at 40° from c": 2.69}, "birefringence_at_long_wavelengths": 0.218, "birefringence_at_589_nm": 0.265, "abbe_number": 12, "onset_of_direct_absorption_at_1_per_μm_eV": 3.23, "onset_above_band_gap_eV": 0.06, "onset_of_direct_absorption_at_10_per_μm_eV": 3.63, "direct_absorption_at_589_nm_per_μm": 0, "efficiency_of_an_ideal_solar_cell_0.5_μm_thick_by_direct_absorption_percent": 2.5}, "ground_state": {"method": "r²SCAN+rVV10", "program": "dft", "energy_above_hull_meV_per_atom": 0, "magnetic_order": "none"}, "notes_on_the_results": {"notes": ["Every transition is moved up by 0.68 eV, which makes the least direct gap 3.17 eV, as in HSE06. That is also its band gap.", "The transition across r²SCAN+rVV10's least direct gap, at the zone-boundary point k = (0.5, 0, 0), is weak: its Kane energy 2|p|²/m is 0.04 eV, as a mean over polarisations. The first transition at that point whose mean Kane energy is 1 eV or more lies 1.04 eV higher.", "Some polarisation reaches 1 per μm at 3.20 eV, and at 3.39 eV all of them do, a spread of 0.19 eV. The first polarisation lies along a and the last along b, 90° apart.", "Up to 10 eV, the mean ε₂, smoothed by 0.1 eV, has peaks of 6.9 at 4.3 eV, 7.2 at 6.1 eV and 6.5 at 8.7 eV.", "Sunlight (AM1.5G) offers 1.1 mA/cm² above the band gap of 3.17 eV, of which a film 500 nm thick on a mirror, with no reflection at its front, absorbs 0.9. With only the radiative loss of a perfect absorber with that gap, a film's efficiency would be 2.5%."]}, "run_times": {"this_property": ["HSE06 single point with band energies (20 atoms, 24 k-points, bands at 5 k-points): 31 s on 32 vCPUs (Intel Xeon).", "r²SCAN+rVV10 single point with independent-particle optics (20 atoms, 36 k-points, 159 bands, k·p interpolation between the k-points): 21 s on 16 vCPUs (AMD EPYC).", "r²SCAN+rVV10 single point with independent-particle optics (20 atoms, 36 k-points, 1 k-point for the optics, 35 empty bands): 21 s on 16 vCPUs (Intel Xeon).", "Together these used 28 vCPU-minutes."]}}